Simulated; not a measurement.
{"material": "amorphous Sr₃₁B₂₈Al₂₃Si₁₈ oxynitride with 42% N", "nominal_atomic_percent": {"Al": 10.52, "B": 12.81, "N": 22.79, "O": 31.47, "Si": 8.23, "Sr": 14.18}, "how_its_cells_were_made": "The learned potential PET-MAD-S 1.6 cooled 6 melts of about 98 atoms (starting temperature 3600 to 4300 K) at 100 to 120 K/ps, with its pressure corrected to DFT's, to 45% of their starting temperature, and then to 300 K in a few ps. VASP, in r²SCAN+rVV10 without spin, then relaxed each glass's atoms and volume at 0 K. Springs kept the hot anions from pairing. So fast a quench leaves more disorder than a real glass has, and the composition may really crystallise or unmix.", "caution": "Some of these results are doubtful; see the notes after them.", "cell": "Number 2 of 6. One cell's values scatter about the glass's.", "atoms_in_the_cell": {"Al": 10, "B": 13, "N": 23, "O": 32, "Si": 9, "Sr": 14}, "structure": {"method": "A learned potential's quench, last relaxed in r²SCAN+rVV10 by our DFT code.", "cubic_cell_side_angstrom": 11.05, "positions_angstrom": {"Al": [[8.7, 1.9, 1.29], [9.23, 9.3, 4.26], [2.97, 1.03, 3.09], [2.86, 1.71, 6.12], [4.52, 2.31, 9.01], [10.92, 8.35, 1.67], [1.49, 9.41, 10.32], [7.78, 4.4, 11.01], [6.7, 7.61, 10.97], [5.44, 6.68, 4.74]], "B": [[2.77, 7.18, 6.31], [5.43, 2.37, 6.55], [2.0, 3.45, 2.22], [4.44, 2.91, 2.2], [6.67, 6.7, 9.0], [10.69, 9.42, 5.93], [6.86, 9.4, 5.95], [10.6, 4.16, 9.35], [5.8, 4.89, 2.43], [6.55, 9.29, 3.53], [2.1, 9.34, 2.64], [10.01, 3.69, 0.05], [5.36, 7.36, 2.5]], "N": [[2.96, 10.34, 2.69], [4.24, 2.48, 7.12], [7.39, 9.74, 4.62], [1.14, 7.75, 9.26], [9.23, 3.99, 9.7], [3.18, 8.76, 10.62], [10.91, 1.18, 7.71], [1.27, 6.79, 6.52], [7.22, 6.36, 5.1], [1.13, 4.56, 2.13], [0.28, 4.39, 10.6], [1.68, 2.17, 2.67], [1.48, 10.98, 9.47], [9.31, 8.84, 2.5], [3.77, 6.63, 5.57], [5.5, 8.32, 3.61], [9.4, 6.39, 7.08], [10.32, 8.21, 5.26], [0.36, 9.53, 7.19], [1.31, 8.29, 2.76], [7.16, 6.0, 10.18], [5.12, 6.01, 2.97], [5.28, 0.86, 9.88]], "O": [[6.13, 3.2, 9.13], [3.42, 3.68, 1.68], [2.87, 8.39, 7.13], [3.59, 6.34, 9.15], [6.72, 4.95, 1.44], [6.14, 7.96, 9.32], [0.01, 9.36, 0.24], [8.0, 8.75, 0.16], [10.19, 2.25, 0.34], [3.68, 1.17, 4.69], [8.6, 0.13, 0.95], [5.52, 7.69, 1.17], [7.66, 8.61, 6.78], [3.26, 3.29, 9.63], [2.41, 0.21, 6.88], [6.8, 9.94, 2.28], [2.23, 6.2, 0.26], [6.81, 6.29, 7.71], [10.66, 5.59, 4.61], [9.76, 2.94, 6.12], [4.46, 1.55, 2.13], [10.15, 10.53, 5.24], [0.22, 3.92, 8.14], [7.36, 2.5, 0.18], [5.71, 9.95, 6.37], [6.59, 2.29, 6.04], [5.47, 3.55, 2.85], [10.75, 6.65, 1.04], [1.47, 2.83, 6.15], [7.92, 1.14, 8.91], [8.56, 2.08, 2.99], [9.18, 4.25, 1.11]], "Si": [[2.64, 7.27, 10.06], [7.86, 6.95, 6.53], [8.27, 9.69, 1.47], [0.04, 2.67, 7.01], [0.84, 5.47, 0.76], [6.73, 1.76, 9.82], [1.07, 0.01, 7.84], [10.61, 6.63, 5.87], [1.26, 8.14, 7.64]], "Sr": [[10.65, 3.09, 3.76], [4.57, 9.72, 8.56], [2.62, 4.69, 7.7], [9.9, 0.16, 9.94], [9.76, 7.0, 9.7], [4.66, 10.24, 0.86], [2.0, 6.17, 3.77], [8.02, 4.1, 7.5], [8.65, 0.74, 6.62], [6.48, 1.33, 3.69], [4.51, 5.0, 10.86], [3.66, 9.67, 5.11], [1.65, 2.07, 10.91], [8.8, 6.05, 3.01]]}}, "density": {"method": "The volume that VASP's r²SCAN+rVV10 gave after the learned potential's quench.", "known_error": "It was 4% from the measured density (root mean square) in 45 oxide glasses and dense films.", "g_per_cm3": 3.35}, "thermal_conductivity": {"method": "Calculated by the harmonic theory of Allen and Feldman, in r²SCAN+rVV10 without spin, by our plane-wave PAW DFT code. That relaxed the cell's atoms again at its volume, to 0.003 eV/Å, and found its force constants by perturbation theory, at 500 eV and Γ. They were interpolated to 4×4×4 wavevectors, with the long-ranged forces of the Born charges. A mode's diffusivity sums its couplings to the others by the heat flux, and we gave that sum's delta function a Gaussian's standard deviation of 1.4 meV, which is four spacings of the lower half of the modes. The modes have Bose–Einstein statistics, and the structure is frozen at every temperature. Anharmonicity, the long free paths of sound waves, any electrons' heat and a film's interfaces are left out.", "known_error": "It usually reads low, and it failed its check on films. For about 55 bulk oxide glasses at room temperature, it gave a median 0.8 of the measured value, and 0.65 to 1.1 for eight in ten. About a quarter of those were measured as diffusivities, which we multiplied by our own heat capacities. For 19 oxide and nitride films the median was 0.8 too, but that range was 0.5 to 1.6, and it predicted the changes between one laboratory's films no better than assuming none. In–Zn and In–Ga–Zn oxides read 0.45 to 0.75, and no oxide of Hf or Zr could be checked. Other temperatures are nearly unchecked, and the cold values can be much lower still, as Si₃N₄'s was at 100 K.", "at_300_k_w_per_m_k": 0.658, "along_x_y_and_z_at_300_k_w_per_m_k": [0.629, 0.653, 0.691], "by_temperature_w_per_m_k": {"100 K": 0.353, "150 K": 0.473, "200 K": 0.556, "250 K": 0.615, "300 K": 0.658, "400 K": 0.715, "500 K": 0.75, "600 K": 0.772}}, "dielectric_response": {"method": "Perturbation theory in r²SCAN+rVV10 by our DFT code, on a shifted 2×2×2 mesh, with the ions' part from the harmonic modes at Γ. One soft mode can dominate that part in a cell.", "known_error": "These weren't themselves checked against measurements. In 356 oxide cells both constants were a median 2% above those of a method in VASP, whose static constant erred by about 25% against measured oxides. That one was 1.6 to 1.8 times too high for five of nine films with much La or Zr, and only 0.4 to 0.6 of the four highest measured constants, those of Nb₂O₅, SrTa₂O₆, LaLuO₃ and a bismuth borate.", "electronic_dielectric_constant": 3.17, "static_dielectric_constant": 8.73, "mean_born_charges_e": {"Al": 2.54, "B": 1.85, "N": -2.18, "O": -1.89, "Si": 2.99, "Sr": 2.45}}, "notes_on_the_results": {"caution": ["In this cell, as last relaxed in r²SCAN+rVV10 by our DFT code, boron has only two neighbours within 2 Å at 2 of 13 sites. The learned potential's fast quench often leaves such atoms, which a real glass needn't have. In r²SCAN+rVV10, cells with them typically have a harmonic mode at 1,800 to 2,100 cm⁻¹, which cells without them lack."]}, "run_times": ["r²SCAN+rVV10 relaxation, perturbation theory with a field and Allen–Feldman sums in our DFT code (101 atoms): 461 s on 16 vCPUs (AMD EPYC)."]}